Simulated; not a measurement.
{"material": "LaOs4As12", "space_group": "Im-3 (204)", "method": "Plane-wave PAW DFT in our DFT code, on a perfect, fully ordered crystal, which may really be disordered, or stable only at another pressure or temperature. The main method, r²SCAN, relaxed it at 0 K within its space group, and searched its primitive cell for a lower electronic or magnetic state. Its Fermi surface is in r²SCAN, PBEsol, LAK (the meta-GGA of Lebeda, Aschebrock and Kümmel), HSE06 and r²SCAN with spin–orbit coupling, all from that structure and any moments, with no further search. Spin–orbit coupling is left out unless it's named. The interpolated bands were cut into sheets at a row of energies, for a thermal mean at 295 K, and Chambers's formula was summed over the electrons' semiclassical orbits on them, without magnetic breakdown. Except in any section on phonons, the scattering isn't calculated. Every state is assumed to have either the same mean free path λ or the same relaxation time, whose size then cancels from the weak-field Hall coefficient. In r²SCAN, PBEsol and LAK the sheets are the program's coarser ones, since the run with the usual ones failed. The Hall tensors for assumed scattering in r²SCAN, PBEsol and LAK, at 295 K, and any bands' parts of them, come instead from further runs, in which our own code summed the weak-field limit of Chambers's formula over the sheets' triangles, with no orbits. Those sheets were cut at the usual accuracy, though in r²SCAN, PBEsol and LAK without the program's optional refinement.", "definitions": "The Hall tensor R is that of E = (R B) × J, and is negative for electrons. Its mean is a third of its trace. The Hall density is 1/|eR|, from that mean, and counts the carriers only for a single round pocket. ρλ is the resistivity times an equal path, and its mean is that of the mean conductivity. The Hall mobility is the size of the mean R over the mean resistivity, so in an anisotropic metal it mixes directions. It's left out where the anisotropy is extreme, or puts it above the mobility for every choice of axes. The ballistic conductance is per area of the named plane. x lies along a, y in the plane of a and b, and z at right angles to both.", "tests": "Our tests, as shares of a Hall tensor's largest component (or of 0.5e-10 m³/C, if that is more), for assumed scattering: in the main method, finer meshes and sheets moved about 4,000 metals' tensors at 0 K by a median 0.3%, about one in 100 by over 10%, and the worst by 56%. Our own sum over the triangles stands in for the orbits where the usual sheets failed, where ρλ differs over tenfold between directions, or where the tensors at 0 and 295 K lie very far apart. In PBEsol, VASP with BoltzTraP2 repeated 131 cells of up to 8 atoms within a median 2.5% for equal paths and 5% for equal times, though a tenth were over about 20% off, and the worst 73%. The finer settings moved the mean transverse magnetoresistance at 100 T nm by a median 0.3% of itself and up to 20%, where it's over 0.001%. HSE06's k-mesh is twice as coarse as the others', and neither it nor the phonons' meshes were tested.", "lab_check": "Our Hall coefficients missed their lab check, which was fixed beforehand for equal paths. In 15 nonmagnetic compounds at room temperature, two of them silicides and none an aluminide, the main method's differed from the measured ones by a median 59%, with one sign wrong, and 5 of 14 elements' signs were wrong too. For equal times the compounds' differed by 57%, with no sign wrong. With the phonons' own scattering they differed by 39%, with no sign wrong, in the 14 that gave a value. Most of the measurements are of films or were read off figures, and three doubtful ones were left out. Other studies of three of our worst misses, which we looked for only afterwards, differ from those used by up to tenfold and lie nearer to ours, so these figures may overstate our errors up to twofold.", "series": ["Crystals in Im-3 with 1 La, 4 Os and 12 X in the primitive cell: Hall coefficients"], "doubts": ["Some of these results are doubtful; see the notes after them."], "with_the_phonons'_scattering": "Its phonons weren't calculated, so its stability is unchecked too.", "Hall_coefficient_at_295_K_for_assumed_scattering_1e-10_m3_C": {"r²SCAN": {"equal_mean_free_paths": 17.2, "equal_relaxation_times": 15.4}, "PBEsol": {"equal_mean_free_paths": 16.1, "equal_relaxation_times": 15.1}, "LAK": {"equal_mean_free_paths": 18.8, "equal_relaxation_times": 16.1}, "HSE06": {"equal_mean_free_paths": 18.4, "equal_relaxation_times": 15.7}, "r²SCAN with spin–orbit coupling": {"equal_mean_free_paths": 15.0, "equal_relaxation_times": 23.9}}, "its_mean_for_equal_paths": {"sign": "All 5 methods with a value have it positive, though they share that assumption.", "range_across_methods_1e-10_m3_C": 3.8, "as_percent_of_their_mean_size": 22.0}, "from_that_mean": {"r²SCAN": {"sign": "as of holes", "Hall_density_1e22_per_cm3": 0.363, "Hall_density_per_atom": 0.0674, "Hall_mobility_for_each_nm_of_path_cm2_V_s": 5.49}, "PBEsol": {"sign": "as of holes", "Hall_density_1e22_per_cm3": 0.387, "Hall_density_per_atom": 0.0719, "Hall_mobility_for_each_nm_of_path_cm2_V_s": 5.25}, "LAK": {"sign": "as of holes", "Hall_density_1e22_per_cm3": 0.332, "Hall_density_per_atom": 0.0616, "Hall_mobility_for_each_nm_of_path_cm2_V_s": 5.73}, "HSE06": {"sign": "as of holes", "Hall_density_1e22_per_cm3": 0.339, "Hall_density_per_atom": 0.063, "Hall_mobility_for_each_nm_of_path_cm2_V_s": 5.5}, "r²SCAN with spin–orbit coupling": {"sign": "as of holes", "Hall_density_1e22_per_cm3": 0.417, "Hall_density_per_atom": 0.0774, "Hall_mobility_for_each_nm_of_path_cm2_V_s": 4.21}}, "by_band_in_r²SCAN_for_equal_paths": {"about": "The bands near the Fermi level, upwards in energy, but for those with next to no part. Two that a screw axis sticks together on a face of the zone count as one.", "bands": [{"percent_of_the_conductivity": 0.1, "part_of_the_mean_Hall_coefficient_1e-10_m3_C": 0.06}, {"percent_of_the_conductivity": 0.4, "part_of_the_mean_Hall_coefficient_1e-10_m3_C": 0.146}, {"percent_of_the_conductivity": 25.2, "part_of_the_mean_Hall_coefficient_1e-10_m3_C": 4.54}, {"percent_of_the_conductivity": 74.3, "part_of_the_mean_Hall_coefficient_1e-10_m3_C": 12.5}]}, "magnetoresistance": {"about": "The rise of the resistivity in a field, in % and to no finer than 0.001, for equal paths. It depends only on the field times the path. A mean is over fields and currents along x, y and z. These values have no lab check.", "transverse_mean": {"r²SCAN": {"100 T nm": 1.8, "1000 T nm": 35.0}, "PBEsol": {"100 T nm": 1.9, "1000 T nm": 39.0}, "LAK": {"100 T nm": 1.9, "1000 T nm": 34.0}, "HSE06": {"100 T nm": 1.6, "1000 T nm": 33.0}, "r²SCAN with spin–orbit coupling": {"100 T nm": 1.1, "1000 T nm": 35.0}}, "longitudinal_mean": {"r²SCAN": {"100 T nm": 0.76, "1000 T nm": 10.0}, "PBEsol": {"100 T nm": 0.81, "1000 T nm": 11.0}, "LAK": {"100 T nm": 0.77, "1000 T nm": 9.2}, "HSE06": {"100 T nm": 0.7, "1000 T nm": 12.0}, "r²SCAN with spin–orbit coupling": {"100 T nm": 0.42, "1000 T nm": 11.0}}}, "Fermi_surface": {"r²SCAN": {"rho_lambda_1e-16_ohm_m2": 31.3, "mean_speed_1e5_m_s": 2.76, "ballistic_conductance_1e15_S_m2": {"(001)": 0.231, "(110)": 0.236, "(111)": 0.248}}, "PBEsol": {"rho_lambda_1e-16_ohm_m2": 30.7, "mean_speed_1e5_m_s": 2.81, "ballistic_conductance_1e15_S_m2": {"(001)": 0.237, "(110)": 0.242, "(111)": 0.252}}, "LAK": {"rho_lambda_1e-16_ohm_m2": 32.8, "mean_speed_1e5_m_s": 2.75, "ballistic_conductance_1e15_S_m2": {"(001)": 0.221, "(110)": 0.226, "(111)": 0.236}}, "HSE06": {"rho_lambda_1e-16_ohm_m2": 33.4, "mean_speed_1e5_m_s": 3.25, "ballistic_conductance_1e15_S_m2": {"(001)": 0.217, "(110)": 0.22, "(111)": 0.232}}, "r²SCAN with spin–orbit coupling": {"rho_lambda_1e-16_ohm_m2": 35.6, "mean_speed_1e5_m_s": 2.32, "ballistic_conductance_1e15_S_m2": {"(001)": 0.203, "(110)": 0.211, "(111)": 0.217}}}, "at_0_K": {"Hall_coefficient_1e-10_m3_C": {"r²SCAN": {"equal_mean_free_paths": 19.4, "equal_relaxation_times": 14.0}}, "largest_change_of_a_component_with_finer_meshes_and_sheets_in_r²SCAN": {"equal_mean_free_paths": {"1e-10_m3_C": 0.023, "percent_of_the_largest_component": 0.1}, "equal_relaxation_times": {"1e-10_m3_C": 0.036, "percent_of_the_largest_component": 0.3}}}, "copper_calculated_likewise": {"Hall_coefficient_at_295_K_1e-10_m3_C": {"with_the_phonons'_scattering": {"r²SCAN": -0.399, "PBEsol": -0.389, "RPBE": -0.477}, "equal_mean_free_paths": {"r²SCAN": -0.357, "PBEsol": -0.358, "LAK": -0.35, "HSE06": -0.375}, "equal_relaxation_times": {"r²SCAN": -0.452, "PBEsol": -0.453, "LAK": -0.444, "HSE06": -0.472}}, "transverse_magnetoresistance_at_100_T_nm_percent": {"r²SCAN": 0.027, "PBEsol": 0.027, "LAK": 0.027, "HSE06": 0.028}}, "structure_in_r²SCAN": {"conventional_cell": {"lengths_A": [8.5774, 8.5774, 8.5774], "angles_deg": [90.0, 90.0, 90.0]}, "primitive_vectors_A": [[-4.2887, 4.2887, 4.2887], [4.2887, -4.2887, 4.2887], [4.2887, 4.2887, -4.2887]], "fractional_sites": [["La", 0.0, 0.0, 0.0], ["Os", 0.5, 0.5, 0.5], ["Os", 0.0, 0.0, 0.5], ["Os", 0.0, 0.5, 0.0], ["Os", 0.5, 0.0, 0.0], ["As", 0.498, 0.3486, 0.1493], ["As", 0.1993, 0.3486, 0.8507], ["As", 0.8007, 0.6514, 0.1493], ["As", 0.502, 0.6514, 0.8507], ["As", 0.1493, 0.498, 0.3486], ["As", 0.8507, 0.1993, 0.3486], ["As", 0.1493, 0.8007, 0.6514], ["As", 0.8507, 0.502, 0.6514], ["As", 0.3486, 0.1493, 0.498], ["As", 0.3486, 0.8507, 0.1993], ["As", 0.6514, 0.1493, 0.8007], ["As", 0.6514, 0.8507, 0.502]]}, "notes_on_the_results": {"doubts": ["In HSE06 the program warned of a possible lower state, with a gap or unpaired spins, though true metals can get that warning too. None was searched for."]}, "run_times": ["r²SCAN relaxation of the crystal, with a search for lower electronic states, in our DFT code (17 atoms): 293 s on 32 vCPUs (Intel Xeon).", "r²SCAN Fermi sheets at 295 K, with their orbits in a magnetic field, in our DFT code, in which at least one calculation stopped for want of memory: 164 s on 16 vCPUs (Intel Xeon).", "r²SCAN Fermi sheets at 295 K, with their orbits in a magnetic field, in our DFT code (17 atoms): 146 s on 16 vCPUs (Intel Xeon).", "r²SCAN Fermi sheets at 0 K, with their orbits in a magnetic field, in our DFT code, 2 runs (17 atoms): 53 to 57 s each on 16 vCPUs (Intel Xeon).", "PBEsol Fermi sheets at 295 K, with their orbits in a magnetic field, in our DFT code, in which at least one calculation stopped for want of memory: 146 s on 16 vCPUs (Intel Xeon).", "PBEsol Fermi sheets at 295 K, with their orbits in a magnetic field, in our DFT code (17 atoms): 42 s on 16 vCPUs (Intel Xeon).", "LAK Fermi sheets at 295 K, with their orbits in a magnetic field, in our DFT code, in which at least one calculation stopped for want of memory: 116 s on 16 vCPUs (Intel Xeon).", "LAK Fermi sheets at 295 K, with their orbits in a magnetic field, in our DFT code (17 atoms): 52 s on 16 vCPUs (AMD EPYC).", "HSE06 Fermi sheets at 295 K, with their orbits in a magnetic field, in our DFT code (17 atoms): 209 s on 16 vCPUs (AMD EPYC).", "r²SCAN with spin–orbit coupling Fermi sheets at 295 K, with their orbits in a magnetic field, in our DFT code (17 atoms): 232 s on 16 vCPUs (Intel Xeon).", "r²SCAN Fermi sheets at 295 K, for the sum over their triangles, in our DFT code (17 atoms): 69 s on 16 vCPUs (Intel Xeon).", "PBEsol Fermi sheets at 295 K, for the sum over their triangles, in our DFT code (17 atoms): 29 s on 16 vCPUs (AMD EPYC).", "LAK Fermi sheets at 295 K, for the sum over their triangles, in our DFT code (17 atoms): 94 s on 16 vCPUs (Intel Xeon)."]}